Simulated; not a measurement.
{"material": "amorphous SiO₂/largely crystalline HfO₂ with an oxide layer of 75% Y and 25% Sr", "family": "dipole layers between amorphous silica and largely crystalline hafnia", "design": {"dopant": "Sr", "codopant": "Y", "share": 75}, "added_cations_1e14_per_cm2": {"Sr": 1.81, "Y": 5.44}, "method": "Learned potentials made this structure. NEP89 quenched the two films, and PET-MAD relaxed them, and then, with every mass set to 25 u, melted the middle of the stack at 5000 K, held it at 3200 K for 4.5 ps, cooled it to 1400 K in 9 ps and then to 100 K, and relaxed it. r²SCAN at 500 eV (PAW, Γ point, dipole correction) then relaxed it for up to 12 steps, towards 0.12 eV/Å. Atoms tagged 0 stayed where the potentials put them, and those tagged 2 moved as one body. The undoped stacks' and crystalline oxides' values were calculated beforehand in the DFT code, with the same PAW files. A threshold shift is the vacuum step of a blank, which is the same stack with a layer of HfO₂, less this stack's.", "check_against_measurements": "This method missed its check: for six elements, differences between mean shifts were 0.32 V off, where 0.25 was allowed and predicting no change gives 0.44. That supports a large change's direction, and not its size. The other quantities are unchecked. Measured with Sr alone, in other stacks: the most negative of five caps of unknown dose (Kirsch et al., Applied Physics Letters, 2008), whose shifts were 0.25 to 0.6 V in size (Sivasubramani et al., VLSI Symposium 2007). Measured with Y alone, in other stacks: −0.14 V for 0.1 nm of its oxide, and −0.22 V for 0.7 nm (Zheng et al., IEEE Transactions on Electron Devices, 2022).", "limits": "There is no silicon channel, gate metal or fixed charge, and the layer was put at the interface by hand. The potentials have no explicit long-range electrostatics. PET-MAD's energies favour large dipoles more than r²SCAN's do, so it probably exaggerates differences between layers. The slab's free faces can set its gap. The melt's height is fixed by an assumed volume for each oxide, which the added thickness mostly repeats.", "note": "This is one small glass. Its step scatters from glass to glass by 0.6 to 1.2 V, depending on the layer, so only the mean of many is a prediction. A state's shares are as the DFT code divides it among the atoms, and another division would give other shares.", "zero_of_the_shifts": "The blank only adds HfO₂ to HfO₂, which should shift nothing, yet its vacuum step lies 0.26 ± 0.05 V from that of the stack with no layer, for an unknown cause. So the zero of these shifts is unsure by about that much, and those from the blank were mostly more negative than the measured ones.", "threshold_shift_of_all_cells_V": {"mean": -0.587, "standard_error": 0.08, "cells": 128, "mean_from_the_stack_with_no_layer": -0.322}, "r2SCAN": {"vacuum_step_hafnia_less_silica_eV": -1.188, "slab_gap_eV": 4.126, "highest_filled_state_shares": {"Si": 0.02, "O": 0.94, "Hf": 0.02, "Y": 0.01, "Sr": 0.01}, "lowest_empty_state_shares": {"Si": 0.0, "O": 0.39, "Hf": 0.6, "Y": 0.0, "Sr": 0.0}, "threshold_shift_V": 0.226, "largest_force_left_eV_per_angstrom": 0.089, "dopants": {"Sr": {"effective_coordination_number": 5.47, "oxygen_bond_angstrom": 2.52, "share_of_its_oxygens_on_Si": 0.67, "share_of_its_oxygens_on_Hf": 0.58}, "Y": {"effective_coordination_number": 4.9, "oxygen_bond_angstrom": 2.23, "share_of_its_oxygens_on_Si": 0.54, "share_of_its_oxygens_on_Hf": 0.57}}, "Si_O_Si_bridges": 40, "oxygens_on_one_Si": 16, "O_O_bonds": 0}, "structure_from_the_learned_potentials": {"cell_angstrom": [10.5, 10.5, 29.0], "elements": "Si O Si O O Si Si O Si O O O O Si O Si O O O O Si O Si O O Si Si Si O O O O Si O O Si O O O Si O O O Si O Si O O O O O O O Si Si O O O O O O O Si Si Si O Si O O Si O O Hf Hf Hf Hf Hf O O O Hf Hf O Hf Hf O O O O O O Hf O O O O O O Hf Hf O Hf O O O O O O Hf O O O Hf O Hf O Hf Hf O O O O O Hf O Hf O O O O O Hf Hf O Hf Hf O O O O O O O O O Y O O O Sr O Sr O O O Y O Y Y O Y Y O", "tags": "1111001010010000000001011110000101010010101000101011001100011111111100112221222221112211211212121111121211121212221211212212121212211221211121221111111111111111111", "positions_angstrom": [[7.316, 4.839, 9.025], [1.985, 3.54, 10.252], [1.078, 1.205, 12.152], [0.011, 1.203, 10.982], [0.617, 8.298, 5.627], [5.634, 7.336, 8.308], [5.957, 3.757, 11.49], [6.863, 6.361, 8.757], [6.685, 0.687, 11.587], [8.092, 10.269, 7.703], [0.619, 5.64, 5.763], [4.802, 7.745, 9.631], [3.835, 1.949, 5.137], [0.667, 4.243, 6.593], [4.625, 6.351, 7.482], [8.202, 0.136, 6.109], [4.425, 3.103, 7.378], [7.179, 9.641, 5.297], [0.771, 4.534, 8.191], [8.822, 2.155, 8.338], [4.677, 1.736, 8.217], [6.209, 4.041, 9.881], [8.435, 2.931, 6.971], [2.382, 8.599, 9.552], [9.216, 6.534, 12.366], [4.312, 8.31, 15.136], [3.25, 2.715, 10.785], [1.352, 7.004, 6.223], [7.817, 1.752, 5.986], [5.42, 7.312, 5.136], [9.778, 3.491, 6.271], [1.276, 10.144, 12.569], [3.579, 0.453, 5.78], [6.586, 2.27, 11.764], [2.006, 3.444, 6.16], [3.29, 7.298, 10.056], [9.753, 10.49, 5.629], [1.272, 7.04, 7.856], [10.246, 8.481, 9.729], [5.799, 8.831, 5.702], [4.314, 3.613, 11.57], [2.869, 7.014, 5.674], [2.66, 1.537, 11.757], [7.788, 0.97, 8.752], [6.238, 1.427, 8.541], [0.658, 9.84, 6.125], [8.607, 4.997, 10.026], [2.009, 0.063, 5.57], [0.503, 5.731, 10.569], [0.725, 9.852, 7.734], [7.778, 0.409, 10.277], [6.593, 6.084, 18.163], [3.978, 0.544, 7.358], [3.627, 3.347, 5.983], [9.591, 7.471, 13.704], [0.707, 2.116, 13.439], [5.976, 8.555, 7.295], [4.214, 4.76, 5.384], [7.401, 4.099, 7.494], [3.405, 8.997, 13.941], [7.624, 0.012, 12.714], [3.907, 1.84, 9.608], [9.591, 5.328, 11.293], [1.501, 4.928, 9.585], [0.373, 3.753, 13.474], [4.564, 6.776, 14.637], [0.951, 8.497, 8.709], [9.879, 4.012, 12.178], [4.566, 9.791, 5.219], [4.319, 6.324, 5.879], [10.008, 3.925, 14.797], [2.851, 5.847, 9.527], [6.906, 4.353, 22.333], [9.494, 2.6, 23.431], [4.243, 9.602, 23.424], [0.016, 6.023, 19.676], [9.496, 9.599, 23.429], [8.347, 0.853, 23.857], [5.497, 6.1, 21.848], [2.776, 6.102, 22.044], [1.66, 4.353, 22.335], [5.356, 5.941, 19.744], [4.184, 4.284, 19.958], [0.036, 2.55, 19.68], [9.493, 6.098, 23.431], [5.538, 4.355, 23.808], [9.378, 0.833, 20.015], [1.357, 4.352, 20.192], [0.287, 7.855, 23.797], [3.825, 6.45, 18.621], [4.021, 2.504, 17.982], [1.66, 7.853, 22.328], [3.133, 0.464, 16.514], [8.346, 4.353, 23.859], [1.389, 2.48, 18.209], [0.286, 4.348, 23.805], [9.292, 7.762, 20.068], [1.369, 0.748, 20.173], [2.421, 7.837, 18.158], [2.635, 0.839, 18.409], [1.172, 9.605, 18.046], [6.909, 7.848, 22.329], [9.073, 6.156, 18.122], [2.773, 2.605, 22.047], [3.642, 9.254, 18.901], [8.858, 9.492, 18.249], [6.63, 2.415, 18.166], [0.248, 2.595, 21.849], [5.272, 2.612, 19.671], [8.028, 6.098, 22.037], [6.418, 7.901, 20.073], [5.494, 2.611, 21.848], [6.91, 0.852, 22.329], [2.773, 9.603, 22.036], [0.004, 9.555, 19.716], [5.536, 0.854, 23.796], [7.89, 9.794, 14.593], [5.279, 9.78, 19.784], [8.347, 7.845, 23.857], [4.12, 0.95, 19.934], [8.022, 2.604, 22.043], [3.096, 7.856, 23.854], [6.685, 0.872, 20.25], [4.244, 2.604, 23.434], [1.36, 7.856, 20.115], [1.657, 0.852, 22.33], [3.123, 8.119, 16.293], [3.096, 0.851, 23.855], [9.397, 4.249, 19.696], [0.245, 9.604, 21.844], [5.537, 7.853, 23.8], [7.951, 7.713, 18.61], [7.942, 0.832, 18.622], [3.096, 4.356, 23.865], [4.245, 6.103, 23.433], [7.877, 4.354, 18.219], [5.496, 9.598, 21.841], [1.265, 6.11, 18.088], [9.469, 9.024, 13.253], [6.698, 4.314, 20.09], [0.252, 6.098, 21.85], [9.409, 0.16, 15.433], [0.287, 0.848, 23.803], [8.019, 9.6, 22.047], [6.494, 4.813, 12.508], [2.563, 6.502, 13.571], [5.655, 9.211, 15.407], [1.734, 4.593, 13.358], [7.01, 1.081, 15.273], [1.256, 9.804, 15.187], [7.646, 4.115, 16.304], [6.792, 5.667, 14.636], [0.603, 7.262, 14.231], [9.154, 2.368, 17.924], [3.192, 7.431, 11.658], [3.378, 9.695, 11.913], [6.294, 10.083, 18.059], [2.663, 4.35, 18.434], [9.587, 9.811, 11.263], [5.307, 10.43, 11.452], [8.846, 2.376, 15.657], [5.271, 0.838, 16.49], [8.333, 7.573, 14.784]]}, "structure_after_r2SCAN": {"cell_angstrom": [10.5, 10.5, 29.0], "elements": "Si O Si O O Si Si O Si O O O O Si O Si O O O O Si O Si O O Si Si Si O O O O Si O O Si O O O Si O O O Si O Si O O O O O O O Si Si O O O O O O O Si Si Si O Si O O Si O O Hf Hf Hf Hf Hf O O O Hf Hf O Hf Hf O O O O O O Hf O O O O O O Hf Hf O Hf O O O O O O Hf O O O Hf O Hf O Hf Hf O O O O O Hf O Hf O O O O O Hf Hf O Hf Hf O O O O O O O O O Y O O O Sr O Sr O O O Y O Y Y O Y Y O", "tags": "1111001010010000000001011110000101010010101000101011001100011111111100112221222221112211211212121111121211121212221211212212121212211221211121221111111111111111111", "positions_angstrom": [[7.285, 4.82, 9.012], [2.001, 3.463, 10.23], [1.071, 1.056, 12.14], [0.052, 1.058, 10.93], [0.617, 8.298, 5.627], [5.634, 7.336, 8.308], [5.946, 3.674, 11.454], [6.863, 6.361, 8.757], [6.704, 0.592, 11.573], [8.092, 10.269, 7.703], [0.619, 5.64, 5.763], [4.779, 7.728, 9.62], [3.835, 1.949, 5.137], [0.667, 4.243, 6.593], [4.625, 6.351, 7.482], [8.202, 0.136, 6.109], [4.425, 3.103, 7.378], [7.179, 9.641, 5.297], [0.771, 4.534, 8.191], [8.822, 2.155, 8.338], [4.677, 1.736, 8.217], [6.164, 4.023, 9.853], [8.435, 2.931, 6.971], [2.366, 8.565, 9.55], [9.162, 6.269, 12.353], [4.321, 7.965, 14.991], [3.241, 2.63, 10.805], [1.352, 7.004, 6.223], [7.817, 1.752, 5.986], [5.42, 7.312, 5.136], [9.778, 3.491, 6.271], [1.271, 9.997, 12.553], [3.579, 0.453, 5.78], [6.56, 2.177, 11.691], [2.006, 3.444, 6.16], [3.268, 7.241, 10.009], [9.753, 10.49, 5.629], [1.272, 7.04, 7.856], [10.216, 8.404, 9.685], [5.799, 8.831, 5.702], [4.302, 3.538, 11.593], [2.869, 7.014, 5.674], [2.644, 1.455, 11.783], [7.788, 0.97, 8.752], [6.238, 1.427, 8.541], [0.658, 9.84, 6.125], [8.606, 4.894, 9.971], [2.009, 0.063, 5.57], [0.511, 5.618, 10.597], [0.725, 9.852, 7.734], [7.774, 0.342, 10.249], [6.537, 5.547, 17.961], [3.978, 0.544, 7.358], [3.627, 3.347, 5.983], [9.559, 7.21, 13.65], [0.596, 1.908, 13.44], [5.976, 8.555, 7.295], [4.214, 4.76, 5.384], [7.401, 4.099, 7.494], [3.406, 8.742, 13.868], [7.692, -0.061, 12.674], [3.927, 1.784, 9.626], [9.583, 5.138, 11.25], [1.514, 4.857, 9.584], [0.301, 3.558, 13.427], [4.567, 6.457, 14.419], [0.94, 8.484, 8.693], [9.888, 3.783, 12.067], [4.566, 9.791, 5.219], [4.319, 6.324, 5.879], [9.892, 3.767, 14.711], [2.848, 5.787, 9.478], [6.843, 3.791, 22.129], [9.43, 2.038, 23.228], [4.18, 9.04, 23.22], [-0.021, 5.481, 19.47], [9.432, 9.038, 23.225], [8.283, 0.291, 23.653], [5.434, 5.539, 21.644], [2.712, 5.54, 21.84], [1.596, 3.791, 22.132], [5.298, 5.405, 19.54], [4.126, 3.748, 19.752], [-0.018, 2.023, 19.479], [9.429, 5.537, 23.227], [5.474, 3.794, 23.604], [9.33, 0.299, 19.768], [1.308, 3.802, 19.979], [0.224, 7.293, 23.594], [3.774, 5.91, 18.422], [3.974, 1.974, 17.805], [1.596, 7.291, 22.124], [3.116, -0.05, 16.375], [8.282, 3.791, 23.656], [1.342, 1.92, 18.022], [0.223, 3.786, 23.601], [9.241, 7.214, 19.876], [1.31, 0.187, 19.985], [2.38, 7.302, 17.96], [2.593, 0.282, 18.261], [1.118, 9.07, 17.85], [6.845, 7.286, 22.125], [9.029, 5.599, 17.933], [2.709, 2.043, 21.844], [3.579, 8.698, 18.768], [8.787, 8.94, 18.057], [6.562, 1.89, 17.983], [0.185, 2.033, 21.646], [5.217, 2.076, 19.495], [7.964, 5.537, 21.834], [6.369, 7.356, 19.868], [5.431, 2.049, 21.644], [6.847, 0.291, 22.126], [2.709, 9.042, 21.832], [-0.058, 9.011, 19.512], [5.472, 0.292, 23.592], [7.841, 9.488, 14.5], [5.251, 9.236, 19.571], [8.283, 7.284, 23.653], [4.083, 0.405, 19.752], [7.959, 2.042, 21.839], [3.033, 7.294, 23.651], [6.664, 0.315, 20.04], [4.18, 2.042, 23.23], [1.306, 7.303, 19.908], [1.594, 0.29, 22.126], [3.14, 7.658, 16.131], [3.033, 0.289, 23.651], [9.343, 3.716, 19.541], [0.182, 9.042, 21.64], [5.474, 7.291, 23.597], [7.914, 7.158, 18.419], [7.902, 0.308, 18.374], [3.032, 3.794, 23.661], [4.182, 5.541, 23.23], [7.826, 3.807, 18.064], [5.432, 9.036, 21.637], [1.221, 5.576, 17.877], [9.387, 8.741, 13.144], [6.636, 3.773, 19.898], [0.189, 5.536, 21.647], [9.357, -0.202, 15.396], [0.223, 0.286, 23.6], [7.956, 9.038, 21.843], [6.547, 4.695, 12.463], [2.539, 6.254, 13.451], [5.69, 8.826, 15.242], [1.699, 4.335, 13.339], [6.984, 0.746, 15.181], [1.205, 9.42, 15.117], [7.541, 3.616, 16.15], [6.808, 5.369, 14.646], [0.587, 7.04, 14.139], [9.091, 1.91, 17.733], [3.157, 7.311, 11.606], [3.384, 9.557, 11.896], [6.211, 9.61, 17.843], [2.616, 3.81, 18.208], [9.562, 9.7, 11.232], [5.329, 10.311, 11.5], [8.848, 2.024, 15.457], [5.221, 0.511, 16.354], [8.34, 7.302, 14.765]]}, "run_times": ["melt and quench of 2 cells with the learned potential PET-MAD, 64 runs (163 atoms): 2,223 to 6,086 s each on 4 vCPUs (AMD EPYC, Intel Xeon).", "r²SCAN relaxation, 128 runs (163 atoms): 107 to 1,267 s each on 16 vCPUs (AMD EPYC, Intel Xeon).", "HSE06 single point, 4 runs (163 atoms): 440 to 743 s each on 16 vCPUs (AMD EPYC)."]}